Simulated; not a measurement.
{"material": "amorphous SiO₂/largely crystalline HfO₂ with an oxide layer of 75% Ga and 25% Be", "family": "dipole layers between amorphous silica and largely crystalline hafnia", "design": {"dopant": "Be", "codopant": "Ga", "share": 75}, "added_cations_1e14_per_cm2": {"Be": 1.81, "Ga": 5.44}, "method": "Learned potentials made this structure. NEP89 quenched the two films, and PET-MAD relaxed them, and then, with every mass set to 25 u, melted the middle of the stack at 5000 K, held it at 3200 K for 4.5 ps, cooled it to 1400 K in 9 ps and then to 100 K, and relaxed it. r²SCAN at 500 eV (PAW, Γ point, dipole correction) then relaxed it for up to 12 steps, towards 0.12 eV/Å. Atoms tagged 0 stayed where the potentials put them, and those tagged 2 moved as one body. The undoped stacks' and crystalline oxides' values were calculated beforehand in the DFT code, with the same PAW files. A threshold shift is the vacuum step of a blank, which is the same stack with a layer of HfO₂, less this stack's.", "check_against_measurements": "This method missed its check: for six elements, differences between mean shifts were 0.32 V off, where 0.25 was allowed and predicting no change gives 0.44. That supports a large change's direction, and not its size. The other quantities are unchecked. No measured shift was compared for Be. No measured shift was compared for Ga.", "limits": "There is no silicon channel, gate metal or fixed charge, and the layer was put at the interface by hand. The potentials have no explicit long-range electrostatics. PET-MAD's energies favour large dipoles more than r²SCAN's do, so it probably exaggerates differences between layers. The slab's free faces can set its gap. The melt's height is fixed by an assumed volume for each oxide, which the added thickness mostly repeats.", "note": "This is one small glass. Its step scatters from glass to glass by 0.6 to 1.2 V, depending on the layer, so only the mean of many is a prediction. A state's shares are as the DFT code divides it among the atoms, and another division would give other shares.", "zero_of_the_shifts": "The blank only adds HfO₂ to HfO₂, which should shift nothing, yet its vacuum step lies 0.26 ± 0.05 V from that of the stack with no layer, for an unknown cause. So the zero of these shifts is unsure by about that much, and those from the blank were mostly more negative than the measured ones.", "threshold_shift_of_all_cells_V": {"mean": 0.163, "standard_error": 0.08, "cells": 128, "mean_from_the_stack_with_no_layer": 0.428}, "r2SCAN": {"vacuum_step_hafnia_less_silica_eV": -2.554, "slab_gap_eV": 3.746, "highest_filled_state_shares": {"O": 0.95, "Si": 0.03, "Hf": 0.0, "Ga": 0.01, "Be": 0.0}, "lowest_empty_state_shares": {"O": 0.39, "Si": 0.0, "Hf": 0.61, "Ga": 0.0, "Be": 0.0}, "threshold_shift_V": 0.936, "largest_force_left_eV_per_angstrom": 0.205, "dopants": {"Be": {"effective_coordination_number": 2.81, "oxygen_bond_angstrom": 1.533, "share_of_its_oxygens_on_Si": 0.83, "share_of_its_oxygens_on_Hf": 0.33}, "Ga": {"effective_coordination_number": 3.93, "oxygen_bond_angstrom": 1.862, "share_of_its_oxygens_on_Si": 0.43, "share_of_its_oxygens_on_Hf": 0.57}}, "Si_O_Si_bridges": 41, "oxygens_on_one_Si": 14, "O_O_bonds": 0}, "structure_from_the_learned_potentials": {"cell_angstrom": [10.5, 10.5, 28.0], "elements": "O O O O Si O Si O O O O O Si O O Si Si Si O Si Si O O O Si O Si O O Si O O O Si O O O O O Si Si O O Si O O O O O Si Si O O O O O O Si Si O Si O O O Si Si O O Si O O Si O O Hf Hf O O O O O O O O O Hf Hf O Hf O Hf Hf Hf Hf O O Hf O Hf O O O O O O O O Hf Hf O Hf Hf Hf O O O Hf O O O O O O Hf O Hf O O O O O O Hf Hf O O O Hf O O O O Hf Hf Ga Be Ga O O O Ga Ga O O O Be O Ga O O O Ga O", "tags": "1011000011011110101110010000111011011111000100010111010000001110010100101121121211222112121112222122121112122222112222212112111112122121111222121111111111111111111", "positions_angstrom": [[3.901, 8.703, 9.808], [8.443, 6.073, 7.663], [5.783, 6.548, 14.463], [5.008, 0.096, 11.397], [9.724, 2.888, 8.144], [2.887, 0.908, 7.849], [4.263, 3.494, 6.817], [10.034, 6.24, 5.653], [0.778, 8.89, 10.001], [1.352, 2.658, 12.389], [4.219, 4.968, 6.15], [9.12, 6.306, 10.405], [3.683, 1.766, 9.0], [5.337, 6.51, 10.021], [0.583, 8.45, 14.801], [7.697, 0.242, 5.674], [2.956, 2.709, 11.874], [8.454, 5.959, 6.03], [7.738, 4.22, 9.831], [2.521, 5.68, 11.877], [4.13, 6.588, 14.482], [3.634, 6.554, 8.012], [2.22, 6.694, 5.847], [9.42, 2.985, 11.696], [1.938, 1.7, 6.762], [7.77, 4.581, 5.44], [6.352, 8.117, 5.934], [4.83, 7.526, 5.789], [7.624, 8.224, 11.423], [6.056, 0.667, 10.316], [0.958, 5.472, 12.206], [3.028, 2.708, 6.061], [8.914, 8.783, 8.767], [8.771, 5.347, 9.134], [8.655, 2.882, 6.957], [9.07, 2.005, 9.335], [4.702, 8.244, 12.307], [3.218, 6.345, 13.193], [3.003, 1.905, 10.458], [8.246, 2.802, 10.49], [7.491, 9.409, 8.317], [9.236, 10.458, 5.23], [0.541, 7.594, 7.748], [0.936, 9.861, 11.301], [6.641, 9.567, 5.202], [3.904, 3.24, 8.409], [10.012, 4.357, 8.779], [6.862, 9.949, 9.677], [6.643, 8.289, 7.516], [3.898, 7.064, 9.535], [8.484, 6.928, 11.793], [2.485, 9.731, 11.834], [7.672, 0.173, 7.308], [0.486, 0.788, 10.786], [0.144, 10.117, 7.515], [0.609, 8.67, 5.347], [5.844, 3.1, 6.646], [0.024, 8.908, 8.596], [0.727, 7.261, 6.148], [7.322, 1.73, 5.122], [9.843, 8.652, 13.766], [3.273, 4.267, 11.621], [2.71, 6.545, 10.535], [1.306, 0.767, 5.59], [0.179, 10.134, 5.885], [3.98, 9.323, 11.342], [0.671, 2.4, 7.563], [9.444, 7.198, 13.068], [3.73, 6.478, 6.414], [7.495, 7.1, 5.388], [5.184, 1.216, 9.089], [7.357, 3.101, 6.028], [8.101, 5.28, 15.716], [1.202, 5.86, 16.64], [7.389, 7.023, 22.45], [1.192, 3.225, 18.746], [9.801, 5.586, 19.346], [8.536, 1.773, 22.878], [0.858, 0.08, 16.834], [8.863, 3.524, 21.065], [6.499, 10.066, 16.797], [4.749, 4.016, 17.864], [3.286, 5.27, 22.875], [0.889, 3.52, 20.872], [0.85, 8.772, 22.83], [1.132, 10.296, 18.75], [4.97, 8.489, 17.121], [8.538, 8.771, 22.878], [6.421, 3.302, 18.716], [6.137, 3.525, 20.865], [3.06, 5.11, 17.147], [3.819, 1.7, 17.363], [0.748, 6.843, 18.609], [7.389, 3.523, 22.451], [3.292, 8.777, 22.874], [6.096, 8.774, 22.819], [4.728, 8.775, 21.345], [3.679, 7.937, 15.343], [9.98, 8.774, 21.356], [3.291, 1.774, 22.874], [10.414, 8.716, 19.289], [3.608, 3.523, 21.057], [4.647, 2.173, 15.733], [4.439, 6.582, 17.545], [2.0, 8.415, 17.874], [3.612, 7.024, 21.065], [10.326, 1.55, 19.108], [4.728, 1.775, 21.344], [7.392, 0.022, 22.451], [0.847, 1.775, 22.833], [9.98, 1.774, 21.357], [2.142, 3.522, 22.455], [6.68, 10.373, 18.857], [2.34, 1.485, 18.933], [8.861, 7.026, 21.06], [6.092, 5.274, 22.822], [2.142, 7.023, 22.456], [6.138, 7.022, 20.863], [0.891, 7.026, 20.871], [7.01, 3.365, 16.79], [3.612, 0.026, 21.058], [3.628, 10.234, 16.731], [6.76, 7.355, 17.109], [2.146, 0.023, 22.456], [2.368, 3.181, 17.095], [8.118, 6.971, 18.715], [7.803, 8.86, 19.198], [8.824, 1.44, 16.02], [5.126, 1.632, 19.019], [0.844, 5.278, 22.823], [7.229, 5.931, 12.304], [8.534, 5.276, 22.874], [4.725, 5.273, 21.347], [6.164, 5.479, 16.579], [6.096, 1.776, 22.818], [5.008, 9.102, 18.997], [2.026, 5.142, 18.972], [8.041, 3.195, 15.074], [6.978, 1.496, 14.285], [8.864, 0.023, 21.065], [0.89, 0.022, 20.876], [6.139, 0.022, 20.865], [1.958, 9.132, 16.015], [9.976, 5.276, 21.35], [9.185, 1.996, 17.694], [0.209, 2.011, 11.507], [0.156, 4.06, 12.911], [7.709, 1.684, 18.766], [4.008, 5.209, 15.381], [10.449, 9.51, 12.53], [6.029, 7.361, 11.45], [7.644, 0.095, 15.367], [7.011, 1.851, 10.952], [6.992, 5.266, 18.586], [9.576, 6.96, 17.342], [6.582, 5.48, 13.62], [8.568, 9.334, 14.483], [5.322, 2.387, 14.092], [3.977, 2.145, 12.948], [9.902, 3.961, 14.534], [10.074, 3.632, 17.465], [9.904, 5.294, 16.321], [6.426, 3.981, 14.042]]}, "structure_after_r2SCAN": {"cell_angstrom": [10.5, 10.5, 28.0], "elements": "O O O O Si O Si O O O O O Si O O Si Si Si O Si Si O O O Si O Si O O Si O O O Si O O O O O Si Si O O Si O O O O O Si Si O O O O O O Si Si O Si O O O Si Si O O Si O O Si O O Hf Hf O O O O O O O O O Hf Hf O Hf O Hf Hf Hf Hf O O Hf O Hf O O O O O O O O Hf Hf O Hf Hf Hf O O O Hf O O O O O O Hf O Hf O O O O O O Hf Hf O O O Hf O O O O Hf Hf Ga Be Ga O O O Ga Ga O O O Be O Ga O O O Ga O", "tags": "1011000011011110101110010000111011011111000100010111010000001110010100101121121211222112121112222122121112122222112222212112111112122121111222121111111111111111111", "positions_angstrom": [[3.816, 8.69, 9.888], [8.443, 6.073, 7.663], [5.546, 5.733, 14.491], [4.945, 0.109, 11.405], [9.724, 2.888, 8.144], [2.887, 0.908, 7.849], [4.263, 3.494, 6.817], [10.034, 6.24, 5.653], [0.846, 9.0, 9.944], [1.221, 2.573, 12.238], [4.219, 4.968, 6.15], [8.946, 6.168, 10.408], [3.678, 1.747, 8.971], [5.162, 6.466, 10.112], [0.458, 7.593, 14.778], [7.697, 0.242, 5.674], [2.798, 2.583, 11.704], [8.454, 5.959, 6.03], [7.673, 4.096, 9.68], [2.474, 5.517, 11.626], [3.914, 5.933, 14.298], [3.634, 6.554, 8.012], [2.22, 6.694, 5.847], [9.265, 2.957, 11.724], [1.938, 1.7, 6.762], [7.77, 4.581, 5.44], [6.352, 8.117, 5.934], [4.83, 7.526, 5.789], [7.45, 7.951, 11.636], [6.017, 0.605, 10.306], [0.997, 5.413, 12.263], [3.028, 2.708, 6.061], [8.915, 8.787, 8.795], [8.708, 5.276, 9.083], [8.655, 2.882, 6.957], [9.159, 1.967, 9.363], [4.62, 8.344, 12.438], [3.524, 6.064, 12.753], [2.843, 1.687, 10.35], [8.2, 2.739, 10.441], [7.491, 9.409, 8.317], [9.236, 10.458, 5.23], [0.541, 7.594, 7.748], [0.813, 9.586, 11.455], [6.641, 9.567, 5.202], [3.904, 3.24, 8.409], [10.012, 4.357, 8.779], [6.824, 9.871, 9.7], [6.643, 8.289, 7.516], [3.787, 7.068, 9.533], [8.199, 6.55, 11.808], [2.392, 9.731, 11.916], [7.672, 0.173, 7.308], [-0.035, 0.42, 11.444], [0.144, 10.117, 7.515], [0.609, 8.67, 5.347], [5.844, 3.1, 6.646], [0.024, 8.908, 8.596], [0.727, 7.261, 6.148], [7.322, 1.73, 5.122], [9.786, 7.91, 13.71], [3.063, 4.084, 11.197], [2.5, 6.51, 10.369], [1.306, 0.767, 5.59], [0.179, 10.134, 5.885], [3.891, 9.342, 11.404], [0.671, 2.4, 7.563], [9.194, 6.49, 13.092], [3.73, 6.478, 6.414], [7.495, 7.1, 5.388], [5.172, 1.187, 9.081], [7.357, 3.101, 6.028], [8.013, 4.619, 15.546], [1.107, 5.18, 16.474], [7.318, 6.244, 22.195], [1.123, 2.493, 18.49], [9.768, 4.804, 19.108], [8.466, 0.995, 22.623], [0.781, -0.609, 16.629], [8.792, 2.746, 20.81], [6.418, 9.326, 16.539], [4.708, 3.259, 17.518], [3.215, 4.491, 22.621], [0.818, 2.742, 20.617], [0.779, 7.994, 22.576], [1.085, 9.555, 18.527], [4.902, 7.764, 16.852], [8.467, 7.993, 22.623], [6.358, 2.522, 18.446], [6.066, 2.747, 20.611], [2.959, 4.326, 16.8], [3.744, 0.973, 17.098], [0.692, 6.091, 18.368], [7.318, 2.745, 22.197], [3.221, 7.998, 22.62], [6.025, 7.996, 22.564], [4.657, 7.997, 21.09], [3.553, 7.31, 15.136], [9.909, 7.995, 21.101], [3.22, 0.995, 22.619], [10.349, 7.955, 19.053], [3.537, 2.745, 20.802], [4.557, 1.378, 15.434], [4.371, 5.789, 17.093], [1.946, 7.699, 17.669], [3.542, 6.245, 20.81], [10.25, 0.801, 18.873], [4.657, 0.997, 21.09], [7.321, -0.757, 22.196], [0.776, 0.996, 22.578], [9.909, 0.996, 21.102], [2.071, 2.743, 22.2], [6.613, 9.613, 18.604], [2.278, 0.755, 18.705], [8.79, 6.248, 20.805], [6.021, 4.496, 22.567], [2.071, 6.245, 22.201], [6.068, 6.243, 20.609], [0.82, 6.248, 20.616], [6.985, 2.647, 16.545], [3.541, -0.752, 20.803], [3.562, 9.508, 16.573], [6.712, 6.638, 17.004], [2.075, -0.756, 22.202], [2.28, 2.41, 16.817], [8.06, 6.241, 18.547], [7.741, 8.133, 19.022], [8.761, 0.796, 15.728], [5.067, 0.879, 18.76], [0.773, 4.499, 22.568], [6.908, 5.569, 12.206], [8.463, 4.498, 22.62], [4.654, 4.494, 21.092], [6.18, 4.769, 16.456], [6.025, 0.998, 22.564], [4.943, 8.308, 18.741], [2.0, 4.376, 18.686], [8.016, 2.575, 14.828], [6.897, 0.885, 14.034], [8.794, -0.755, 20.811], [0.819, -0.756, 20.621], [6.068, -0.756, 20.61], [1.874, 8.428, 15.822], [9.905, 4.498, 21.096], [9.151, 1.255, 17.424], [-0.023, 1.837, 11.647], [0.101, 4.007, 12.836], [7.652, 0.908, 18.473], [3.284, 4.569, 14.863], [10.561, 8.579, 12.461], [5.778, 7.236, 11.608], [7.533, -0.521, 15.103], [6.986, 1.779, 10.913], [6.941, 4.495, 18.433], [9.483, 6.24, 17.153], [6.364, 4.865, 13.45], [8.572, 8.727, 14.364], [5.246, 1.796, 13.832], [3.826, 2.136, 12.811], [9.91, 3.509, 14.427], [10.014, 2.896, 17.229], [9.846, 4.634, 16.073], [6.393, 3.358, 13.829]]}, "run_times": ["melt and quench of 2 cells with the learned potential PET-MAD, 64 runs (163 atoms): 2,956 to 6,486 s each on 4 vCPUs (AMD EPYC).", "r²SCAN relaxation, 128 runs (163 atoms): 114 to 1,093 s each on 16 vCPUs (AMD EPYC, Intel Xeon).", "HSE06 single point, 4 runs (163 atoms): 380 to 1,127 s each on 16 vCPUs (AMD EPYC, Intel Xeon)."]}